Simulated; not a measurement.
{"material": "monolayer PtTe₂ on TiTe₂", "family": "contacts to monolayer semiconductors", "design": {"channel": "1T-PtTe2", "contact": "TiTe2", "face": null}, "system": "monolayer PtTe₂ on TiTe₂", "channel": "PtTe₂", "contact": "TiTe₂", "contact_structure": "1T", "contact_face": "(0001)", "method": "One unstrained sheet on a slab of the contact, relaxed in r²SCAN+rVV10 by our DFT code, with 0.1 eV of Gaussian smearing, from a structure that the learned potential PET-MAD had chosen and relaxed. The free sheet's HSE06 band edges, with spin–orbit shifts from r²SCAN in VASP, are placed by the electrostatic potential at the sheet's innermost atoms. The values are the cells' weighted mean.", "check_against_measurements": {"summary": "Against published spectra of 18 monolayers on clean conductors (such as those of Bruix et al.), hole barriers were 0.20 eV off (root mean square, and 0.64 at worst), and the change from one channel to another 0.13 eV off, while three monolayer transistors' electron barriers (Xing et al. and Liu et al.) were 0.16 to 0.63 eV under the calculated ones. The change from one contact to another is much less sure: in those spectra it was 0.23 eV off, no better than predicting no change (0.20), and in devices, mostly of thicker flakes that were calculated as one sheet, it was 0.34 eV off against 0.42, a gain that rests on one laboratory's series, with only 5 of 14 large calculated changes measured at half their size or more. One more measured contact gave no result, as its relaxation didn't settle. A later comparison, with one spectrum each of MoSSe, WSSe, PtTe₂, phosphorene, arsenene and PbI₂ (such as that of Sakano et al.), was worse: their hole barriers were 0.38 eV off (0.73 for phosphorene), and a change of channel 0.41 eV, against 0.73 for predicting none. Beyond those, only the dichalcogenides of Mo and W, PtSe₂, InSe and GaSe were compared. The other properties, the metallic compounds and most of the other contacts weren't.", "properties": {"electron barrier": {"bar": "missed, with an error of 0.23 eV in a change of contact in spectra, against 0.20 for predicting no change, though it met the bar in devices and, over all the spectra, for a change of channel", "least_change_taken_as_resolved": "0.45 eV"}, "hole barrier": {"bar": "missed, with an error of 0.23 eV in a change of contact in spectra, against 0.20 for predicting no change, though it met the bar in devices and, over all the spectra, for a change of channel", "least_change_taken_as_resolved": "0.45 eV"}}, "failed": {"a barrier's change between two contacts, against spectra": "an error in a change of 0.23 eV, against a bar of 0.40 and 0.20 for predicting no change, though it beat that against devices"}}, "limits": "This is an ideal, clean and static contact to an undoped sheet, unlike a metal that is evaporated straight onto one. The free sheet's edges are moved rigidly, which leaves out the contact's screening of the gap and the mixing of their states. Barriers read from transistors can be far lower. Only pure Fe, Co and Ni have spin, and no charge density wave is looked for. The sheet can shift one thin slab's work function by up to about 0.3 eV.", "caution": "Some of these results are doubtful; see the notes after them.", "definitions": "The electron barrier is the sheet's conduction edge less the Fermi level, and the hole barrier the Fermi level less its valence edge. The spacing is between the two facing planes of atoms. The work of separation parts the two without letting either relax.", "free_sheet": {"structure": "1T", "lattice_A": [3.959, 3.959], "ionisation_energy_eV": 4.578, "electron_affinity_eV": 3.926}, "values": {"electron_barrier_eV": 0.829, "hole_barrier_eV": -0.178, "work_function_of_slab_underside_eV": 5.032, "vacuum_level_change_on_adding_sheet_eV": -0.289, "rigid_work_of_separation_J_per_m2": 0.277, "spacing_between_outer_planes_A": 3.556}, "cells": [{"contact_thickness": "2 layers", "contact_strains": [0.0051, 0.0051], "area_A2": 162.85, "weight": 0.887, "values": {"electron_barrier_eV": 0.837, "hole_barrier_eV": -0.186, "work_function_of_slab_underside_eV": 5.052, "vacuum_level_change_on_adding_sheet_eV": -0.302, "rigid_work_of_separation_J_per_m2": 0.276, "spacing_between_outer_planes_A": 3.547}, "largest_force_eV_per_A": 0.013, "structure_from_learned_potential": {"cell_A": [[0.0, 13.713, 0.0], [-11.876, -6.856, 0.0], [0.0, 0.0, 30.359]], "symbols": ["Te", "Pt", "Te", "Te", "Pt", "Te", "Te", "Pt", "Te", "Te", "Pt", "Te", "Te", "Pt", "Te", "Te", "Pt", "Te", "Te", "Pt", "Te", "Te", "Pt", "Te", "Te", "Pt", "Te", "Te", "Pt", "Te", "Te", "Pt", "Te", "Te", "Pt", "Te", "Te", "Te", "Te", "Te", "Te", "Te", "Te", "Te", "Te", "Te", "Te", "Te", "Te", "Ti", "Ti", "Ti", "Ti", "Ti", "Ti", "Ti", "Ti", "Ti", "Ti", "Ti", "Ti", "Ti", "Te", "Te", "Te", "Te", "Te", "Te", "Te", "Te", "Te", "Te", "Te", "Te", "Te", "Te", "Te", "Te", "Te", "Te", "Te", "Te", "Te", "Te", "Te", "Te", "Te", "Te", "Ti", "Ti", "Ti", "Ti", "Ti", "Ti", "Ti", "Ti", "Ti", "Ti", "Ti", "Ti", "Ti", "Te", "Te", "Te", "Te", "Te", "Te", "Te", "Te", "Te", "Te", "Te", "Te", "Te"], "positions_A": [[-12.014, 5.334, 23.347], [-11.996, 7.615, 21.914], [-10.041, 6.482, 20.455], [-8.042, 5.352, 23.273], [-8.038, 7.632, 21.845], [-6.057, 6.486, 20.417], [-10.0, 8.753, 23.316], [-10.008, 11.057, 21.922], [-8.022, 9.948, 20.473], [-11.996, 12.186, 23.351], [-12.018, 14.482, 21.934], [-10.025, 13.354, 20.536], [-6.069, 8.775, 23.286], [-6.06, 11.082, 21.905], [-4.09, 9.935, 20.473], [-8.032, 12.222, 23.343], [-8.043, 14.511, 21.92], [-6.054, 13.382, 20.498], [-10.036, 15.644, 23.342], [-10.041, 17.916, 21.892], [-8.069, 16.781, 20.47], [-2.14, 8.768, 23.338], [-2.126, 11.06, 21.925], [-0.168, 9.905, 20.505], [-4.09, 12.219, 23.358], [-4.074, 14.498, 21.922], [-2.108, 13.338, 20.488], [-6.054, 15.661, 23.326], [-6.061, 17.922, 21.854], [-4.058, 16.758, 20.47], [-2.087, 15.617, 23.355], [-2.092, 17.9, 21.913], [-0.1, 16.751, 20.505], [-4.09, 19.055, 23.294], [-4.093, 21.342, 21.868], [-2.095, 20.174, 20.496], [-0.005, 0.013, 17.113], [-0.93, 3.734, 17.048], [-3.654, 1.06, 17.121], [-6.412, -1.601, 17.073], [-9.177, -4.213, 17.065], [-1.797, 7.425, 17.037], [-4.552, 4.775, 17.101], [-7.287, 2.08, 17.06], [-10.049, -0.524, 16.985], [-2.718, 11.09, 17.114], [-5.485, 8.456, 17.109], [-8.21, 5.794, 17.112], [-10.921, 3.16, 17.048], [-1.533, 1.579, 15.396], [-2.448, 5.307, 15.357], [-5.147, 2.639, 15.397], [-7.891, -0.025, 15.334], [-10.68, -2.654, 15.328], [-3.359, 8.995, 15.389], [-6.086, 6.335, 15.402], [-8.786, 3.683, 15.372], [-11.557, 1.075, 15.314], [-4.257, -1.063, 15.406], [-7.023, -3.719, 15.383], [-9.752, 7.354, 15.4], [-0.595, 11.608, 15.391], [-2.131, -0.524, 13.697], [-3.042, 3.169, 13.683], [-5.748, 0.531, 13.68], [-8.519, -2.13, 13.654], [-11.279, -4.775, 13.676], [-3.972, 6.887, 13.68], [-6.669, 4.23, 13.687], [-9.408, 1.596, 13.648], [-0.316, 5.811, 13.642], [-4.876, 10.56, 13.691], [-7.619, 7.899, 13.69], [-10.342, 5.275, 13.686], [-1.228, 9.528, 13.668], [0.0, 0.0, 10.411], [-0.914, 3.692, 10.411], [-3.654, 1.055, 10.411], [-6.395, -1.582, 10.411], [-9.135, -4.219, 10.411], [-1.827, 7.384, 10.411], [-4.568, 4.747, 10.411], [-7.308, 2.11, 10.411], [-10.049, -0.527, 10.411], [-2.741, 11.076, 10.411], [-5.481, 8.439, 10.411], [-8.222, 5.802, 10.411], [-10.962, 3.164, 10.411], [-1.522, 1.582, 8.708], [-2.436, 5.274, 8.708], [-5.177, 2.637, 8.708], [-7.917, 0.0, 8.708], [-10.658, -2.637, 8.708], [-3.35, 8.966, 8.708], [-6.09, 6.329, 8.708], [-8.831, 3.692, 8.708], [-11.571, 1.055, 8.708], [-4.263, -1.055, 8.708], [-7.004, -3.692, 8.708], [-9.744, 7.384, 8.708], [-0.609, 11.603, 8.708], [-2.132, -0.527, 7.0], [-3.045, 3.164, 7.0], [-5.786, 0.527, 7.0], [-8.526, -2.11, 7.0], [-11.267, -4.747, 7.0], [-3.959, 6.856, 7.0], [-6.699, 4.219, 7.0], [-9.44, 1.582, 7.0], [-0.304, 5.802, 7.0], [-4.872, 10.548, 7.0], [-7.613, 7.911, 7.0], [-10.353, 5.274, 7.0], [-1.218, 9.494, 7.0]]}, "structure_after_dft": {"cell_A": [[0.0, 13.713, 0.0], [-11.876, -6.856, 0.0], [0.0, 0.0, 30.359]], "symbols": ["Te", "Pt", "Te", "Te", "Pt", "Te", "Te", "Pt", "Te", "Te", "Pt", "Te", "Te", "Pt", "Te", "Te", "Pt", "Te", "Te", "Pt", "Te", "Te", "Pt", "Te", "Te", "Pt", "Te", "Te", "Pt", "Te", "Te", "Pt", "Te", "Te", "Pt", "Te", "Te", "Te", "Te", "Te", "Te", "Te", "Te", "Te", "Te", "Te", "Te", "Te", "Te", "Ti", "Ti", "Ti", "Ti", "Ti", "Ti", "Ti", "Ti", "Ti", "Ti", "Ti", "Ti", "Ti", "Te", "Te", "Te", "Te", "Te", "Te", "Te", "Te", "Te", "Te", "Te", "Te", "Te", "Te", "Te", "Te", "Te", "Te", "Te", "Te", "Te", "Te", "Te", "Te", "Te", "Te", "Ti", "Ti", "Ti", "Ti", "Ti", "Ti", "Ti", "Ti", "Ti", "Ti", "Ti", "Ti", "Ti", "Te", "Te", "Te", "Te", "Te", "Te", "Te", "Te", "Te", "Te", "Te", "Te", "Te"], "positions_A": [[-12.02, 5.329, 23.385], [-12.007, 7.609, 21.971], [-10.048, 6.474, 20.536], [-8.049, 5.343, 23.326], [-8.049, 7.622, 21.917], [-6.07, 6.479, 20.504], [-10.013, 8.746, 23.362], [-10.02, 11.048, 21.981], [-8.038, 9.936, 20.553], [-12.01, 12.181, 23.388], [-12.023, 14.476, 21.988], [-10.033, 13.344, 20.607], [-6.076, 8.764, 23.335], [-6.068, 11.067, 21.963], [-4.097, 9.926, 20.546], [-8.04, 12.205, 23.384], [-8.049, 14.496, 21.979], [-6.064, 13.367, 20.572], [-10.04, 15.635, 23.382], [-10.046, 17.908, 21.954], [-8.073, 16.769, 20.55], [-2.144, 8.762, 23.375], [-2.13, 11.053, 21.978], [-0.17, 9.9, 20.577], [-4.097, 12.205, 23.394], [-4.084, 14.486, 21.976], [-2.117, 13.332, 20.563], [-6.062, 15.648, 23.368], [-6.07, 17.911, 21.922], [-4.072, 16.75, 20.545], [-2.102, 15.612, 23.391], [-2.106, 17.893, 21.969], [-0.113, 16.746, 20.58], [-4.1, 19.049, 23.339], [-4.101, 21.335, 21.93], [-2.105, 20.17, 20.568], [-0.005, 0.004, 17.041], [-0.936, 3.718, 16.995], [-3.659, 1.052, 17.05], [-6.408, -1.612, 17.012], [-9.17, -4.231, 16.996], [-1.814, 7.418, 16.984], [-4.563, 4.766, 17.025], [-7.288, 2.082, 17.0], [-10.05, -0.535, 16.946], [-2.727, 11.082, 17.044], [-5.491, 8.444, 17.028], [-8.214, 5.79, 17.027], [-10.926, 3.162, 16.996], [-1.533, 1.582, 15.341], [-2.445, 5.305, 15.309], [-5.156, 2.64, 15.332], [-7.901, -0.019, 15.301], [-10.68, -2.648, 15.296], [-3.358, 8.992, 15.327], [-6.09, 6.336, 15.322], [-8.799, 3.682, 15.312], [-11.56, 1.071, 15.293], [-4.262, -1.058, 15.348], [-7.025, -3.709, 15.317], [-9.756, 7.362, 15.326], [-0.6, 11.607, 15.338], [-2.134, -0.528, 13.653], [-3.043, 3.166, 13.639], [-5.763, 0.523, 13.638], [-8.529, -2.126, 13.617], [-11.284, -4.767, 13.632], [-3.968, 6.878, 13.632], [-6.678, 4.219, 13.635], [-9.42, 1.583, 13.614], [-0.315, 5.809, 13.612], [-4.878, 10.556, 13.642], [-7.624, 7.899, 13.634], [-10.351, 5.266, 13.637], [-1.223, 9.515, 13.63], [0.0, 0.0, 10.388], [-0.914, 3.692, 10.388], [-3.654, 1.055, 10.388], [-6.395, -1.582, 10.388], [-9.135, -4.219, 10.388], [-1.827, 7.384, 10.388], [-4.568, 4.747, 10.388], [-7.308, 2.11, 10.388], [-10.049, -0.527, 10.388], [-2.741, 11.076, 10.388], [-5.481, 8.439, 10.388], [-8.222, 5.802, 10.388], [-10.962, 3.164, 10.388], [-1.522, 1.582, 8.706], [-2.436, 5.274, 8.706], [-5.177, 2.637, 8.706], [-7.917, 0.0, 8.706], [-10.658, -2.637, 8.706], [-3.35, 8.966, 8.706], [-6.09, 6.329, 8.706], [-8.831, 3.692, 8.706], [-11.571, 1.055, 8.706], [-4.263, -1.055, 8.706], [-7.004, -3.692, 8.706], [-9.744, 7.384, 8.706], [-0.609, 11.603, 8.706], [-2.132, -0.527, 7.002], [-3.045, 3.164, 7.002], [-5.786, 0.527, 7.002], [-8.526, -2.11, 7.002], [-11.267, -4.747, 7.002], [-3.959, 6.856, 7.002], [-6.699, 4.219, 7.002], [-9.44, 1.582, 7.002], [-0.304, 5.802, 7.002], [-4.872, 10.548, 7.002], [-7.613, 7.911, 7.002], [-10.353, 5.274, 7.002], [-1.218, 9.494, 7.002]]}}, {"contact_thickness": "2 layers", "contact_strains": [-0.04, -0.04], "area_A2": 217.14, "weight": 0.113, "values": {"electron_barrier_eV": 0.769, "hole_barrier_eV": -0.117, "work_function_of_slab_underside_eV": 4.872, "vacuum_level_change_on_adding_sheet_eV": -0.185, "rigid_work_of_separation_J_per_m2": 0.288, "spacing_between_outer_planes_A": 3.625}, "largest_force_eV_per_A": 0.016, "structure_from_learned_potential": {"cell_A": [[15.834, 0.0, 0.0], [-7.917, 13.713, 0.0], [0.0, 0.0, 31.001]], "symbols": ["Te", "Pt", "Te", "Te", "Pt", "Te", "Te", "Pt", "Te", "Te", "Pt", "Te", "Te", "Pt", "Te", "Te", "Pt", "Te", "Te", "Pt", "Te", "Te", "Pt", "Te", "Te", "Pt", "Te", "Te", "Pt", "Te", "Te", "Pt", "Te", "Te", "Pt", "Te", "Te", "Pt", "Te", "Te", "Pt", "Te", "Te", "Pt", "Te", "Te", "Pt", "Te", "Te", "Te", "Te", "Te", "Te", "Te", "Te", "Te", "Te", "Te", "Te", "Te", "Te", "Te", "Te", "Te", "Te", "Te", "Te", "Ti", "Ti", "Ti", "Ti", "Ti", "Ti", "Ti", "Ti", "Ti", "Ti", "Ti", "Ti", "Ti", "Ti", "Ti", "Ti", "Ti", "Ti", "Ti", "Te", "Te", "Te", "Te", "Te", "Te", "Te", "Te", "Te", "Te", "Te", "Te", "Te", "Te", "Te", "Te", "Te", "Te", "Te", "Te", "Te", "Te", "Te", "Te", "Te", "Te", "Te", "Te", "Te", "Te", "Te", "Te", "Te", "Te", "Te", "Te", "Te", "Te", "Ti", "Ti", "Ti", "Ti", "Ti", "Ti", "Ti", "Ti", "Ti", "Ti", "Ti", "Ti", "Ti", "Ti", "Ti", "Ti", "Ti", "Ti", "Ti", "Te", "Te", "Te", "Te", "Te", "Te", "Te", "Te", "Te", "Te", "Te", "Te", "Te", "Te", "Te", "Te", "Te", "Te", "Te"], "positions_A": [[10.156, 2.431, 23.977], [10.164, 4.701, 22.525], [12.149, 3.531, 21.124], [8.2, 5.842, 23.972], [8.189, 8.125, 22.542], [10.184, 6.997, 21.115], [6.21, 9.262, 23.972], [6.197, 11.556, 22.557], [8.179, 10.422, 21.155], [4.215, 12.691, 23.991], [4.228, 14.987, 22.578], [6.189, 13.843, 21.134], [14.138, 2.415, 23.989], [14.122, 4.696, 22.548], [16.119, 3.56, 21.149], [12.136, 5.832, 23.966], [12.14, 8.13, 22.565], [14.104, 6.986, 21.143], [10.157, 9.281, 23.98], [10.166, 11.562, 22.545], [12.154, 10.41, 21.132], [8.183, 12.697, 23.972], [8.186, 14.981, 22.544], [10.16, 13.842, 21.105], [18.082, 2.412, 23.968], [18.084, 4.707, 22.561], [20.065, 3.571, 21.132], [16.095, 5.848, 23.973], [16.098, 8.131, 22.542], [18.078, 6.989, 21.13], [14.126, 9.262, 23.996], [14.126, 11.551, 22.567], [16.098, 10.42, 21.12], [12.143, 12.705, 23.974], [12.139, 14.985, 22.537], [14.126, 13.822, 21.152], [22.03, 2.4, 23.984], [22.036, 4.699, 22.576], [23.991, 3.567, 21.132], [20.058, 5.853, 24.001], [20.062, 8.126, 22.546], [22.044, 6.963, 21.137], [18.08, 9.275, 23.956], [18.083, 11.559, 22.534], [20.065, 10.401, 21.12], [16.114, 12.701, 23.974], [16.1, 14.989, 22.552], [18.098, 13.864, 21.142], [-4.575, 12.265, 17.61], [-4.16, 8.656, 17.609], [-1.258, 10.83, 17.602], [1.663, 12.974, 17.588], [-0.81, 7.225, 17.581], [2.092, 9.38, 17.618], [5.017, 11.562, 17.594], [-0.43, 3.614, 17.574], [2.51, 5.755, 17.592], [5.411, 7.952, 17.593], [8.342, 10.094, 17.561], [0.01, -0.001, 17.609], [2.92, 2.165, 17.618], [5.847, 4.336, 17.609], [8.739, 6.49, 17.606], [6.26, 0.737, 17.569], [9.188, 2.875, 17.593], [12.09, 5.069, 17.608], [12.504, 1.441, 17.612], [-3.329, 10.579, 15.82], [-2.908, 6.976, 15.82], [0.014, 9.148, 15.82], [2.929, 11.296, 15.823], [0.43, 5.531, 15.807], [3.336, 7.694, 15.822], [6.25, 9.861, 15.806], [0.847, 1.919, 15.826], [3.766, 4.078, 15.822], [6.671, 6.252, 15.819], [9.6, 8.404, 15.815], [-6.654, 12.033, 15.818], [4.167, 0.476, 15.824], [7.098, 2.654, 15.811], [10.01, 4.81, 15.828], [-0.41, 12.741, 15.809], [10.432, 1.193, 15.818], [13.328, 3.364, 15.818], [5.847, 13.477, 15.819], [-2.5, 12.51, 14.044], [-2.076, 8.902, 14.047], [0.842, 11.064, 14.04], [3.759, 13.228, 14.046], [1.258, 7.461, 14.04], [4.168, 9.622, 14.039], [7.092, 11.793, 14.042], [1.676, 3.843, 14.044], [4.587, 6.012, 14.048], [7.506, 8.175, 14.041], [-5.411, 10.343, 14.045], [2.09, 0.242, 14.043], [5.006, 2.404, 14.044], [7.927, 4.575, 14.043], [10.841, 6.731, 14.042], [8.343, 0.962, 14.041], [11.253, 3.128, 14.044], [-1.665, 5.294, 14.043], [14.591, 1.687, 14.048], [-4.584, 12.27, 10.559], [-4.167, 8.661, 10.559], [-1.25, 10.826, 10.559], [1.667, 12.991, 10.559], [-0.833, 7.217, 10.559], [2.084, 9.383, 10.559], [5.0, 11.548, 10.559], [-0.417, 3.609, 10.559], [2.5, 5.774, 10.559], [5.417, 7.939, 10.559], [8.334, 10.104, 10.559], [0.0, 0.0, 10.559], [2.917, 2.165, 10.559], [5.834, 4.33, 10.559], [8.751, 6.496, 10.559], [6.25, 0.722, 10.559], [9.167, 2.887, 10.559], [12.084, 5.052, 10.559], [12.501, 1.444, 10.559], [-3.334, 10.585, 8.781], [-2.917, 6.977, 8.781], [0.0, 9.142, 8.781], [2.917, 11.307, 8.781], [0.417, 5.533, 8.781], [3.334, 7.698, 8.781], [6.25, 9.864, 8.781], [0.833, 1.925, 8.781], [3.75, 4.09, 8.781], [6.667, 6.255, 8.781], [9.584, 8.42, 8.781], [-6.667, 12.029, 8.781], [4.167, 0.481, 8.781], [7.084, 2.646, 8.781], [10.001, 4.812, 8.781], [-0.417, 12.751, 8.781], [10.417, 1.203, 8.781], [13.334, 3.368, 8.781], [5.834, 13.472, 8.781], [-2.5, 12.51, 7.0], [-2.084, 8.901, 7.0], [0.833, 11.067, 7.0], [3.75, 13.232, 7.0], [1.25, 7.458, 7.0], [4.167, 9.623, 7.0], [7.084, 11.788, 7.0], [1.667, 3.849, 7.0], [4.584, 6.014, 7.0], [7.5, 8.18, 7.0], [-5.417, 10.345, 7.0], [2.084, 0.241, 7.0], [5.0, 2.406, 7.0], [7.917, 4.571, 7.0], [10.834, 6.736, 7.0], [8.334, 0.962, 7.0], [11.251, 3.128, 7.0], [-1.667, 5.293, 7.0], [14.584, 1.684, 7.0]]}, "structure_after_dft": {"cell_A": [[15.834, 0.0, 0.0], [-7.917, 13.713, 0.0], [0.0, 0.0, 31.001]], "symbols": ["Te", "Pt", "Te", "Te", "Pt", "Te", "Te", "Pt", "Te", "Te", "Pt", "Te", "Te", "Pt", "Te", "Te", "Pt", "Te", "Te", "Pt", "Te", "Te", "Pt", "Te", "Te", "Pt", "Te", "Te", "Pt", "Te", "Te", "Pt", "Te", "Te", "Pt", "Te", "Te", "Pt", "Te", "Te", "Pt", "Te", "Te", "Pt", "Te", "Te", "Pt", "Te", "Te", "Te", "Te", "Te", "Te", "Te", "Te", "Te", "Te", "Te", "Te", "Te", "Te", "Te", "Te", "Te", "Te", "Te", "Te", "Ti", "Ti", "Ti", "Ti", "Ti", "Ti", "Ti", "Ti", "Ti", "Ti", "Ti", "Ti", "Ti", "Ti", "Ti", "Ti", "Ti", "Ti", "Ti", "Te", "Te", "Te", "Te", "Te", "Te", "Te", "Te", "Te", "Te", "Te", "Te", "Te", "Te", "Te", "Te", "Te", "Te", "Te", "Te", "Te", "Te", "Te", "Te", "Te", "Te", "Te", "Te", "Te", "Te", "Te", "Te", "Te", "Te", "Te", "Te", "Te", "Te", "Ti", "Ti", "Ti", "Ti", "Ti", "Ti", "Ti", "Ti", "Ti", "Ti", "Ti", "Ti", "Ti", "Ti", "Ti", "Ti", "Ti", "Ti", "Ti", "Te", "Te", "Te", "Te", "Te", "Te", "Te", "Te", "Te", "Te", "Te", "Te", "Te", "Te", "Te", "Te", "Te", "Te", "Te"], "positions_A": [[10.148, 2.421, 23.945], [10.156, 4.691, 22.514], [12.142, 3.525, 21.132], [8.191, 5.832, 23.944], [8.179, 8.118, 22.539], [10.172, 6.992, 21.128], [6.199, 9.257, 23.949], [6.19, 11.549, 22.551], [8.17, 10.415, 21.159], [4.209, 12.684, 23.964], [4.222, 14.978, 22.567], [6.182, 13.834, 21.143], [14.128, 2.408, 23.96], [14.114, 4.688, 22.54], [16.111, 3.552, 21.153], [12.127, 5.823, 23.939], [12.132, 8.123, 22.56], [14.095, 6.979, 21.151], [10.149, 9.27, 23.956], [10.159, 11.552, 22.541], [12.144, 10.402, 21.145], [8.177, 12.692, 23.947], [8.177, 14.973, 22.536], [10.152, 13.832, 21.121], [18.075, 2.401, 23.941], [18.078, 4.696, 22.553], [20.057, 3.561, 21.141], [16.089, 5.837, 23.949], [16.09, 8.12, 22.54], [18.072, 6.982, 21.142], [14.118, 9.255, 23.971], [14.117, 11.541, 22.56], [16.089, 10.407, 21.134], [12.134, 12.696, 23.949], [12.133, 14.975, 22.529], [14.116, 13.811, 21.153], [22.026, 2.393, 23.953], [22.028, 4.69, 22.566], [23.984, 3.558, 21.136], [20.051, 5.842, 23.973], [20.055, 8.117, 22.542], [22.036, 6.957, 21.147], [18.072, 9.266, 23.935], [18.074, 11.55, 22.53], [20.055, 10.396, 21.134], [16.104, 12.693, 23.946], [16.094, 14.978, 22.538], [18.092, 13.852, 21.147], [-4.579, 12.263, 17.53], [-4.162, 8.654, 17.529], [-1.26, 10.832, 17.524], [1.659, 12.978, 17.506], [-0.814, 7.219, 17.502], [2.088, 9.379, 17.537], [5.015, 11.558, 17.519], [-0.431, 3.611, 17.492], [2.505, 5.753, 17.514], [5.411, 7.949, 17.515], [8.34, 10.094, 17.481], [0.006, -0.002, 17.528], [2.918, 2.165, 17.532], [5.844, 4.334, 17.529], [8.74, 6.494, 17.524], [6.257, 0.735, 17.489], [9.181, 2.873, 17.514], [12.09, 5.062, 17.525], [12.5, 1.439, 17.531], [-3.337, 10.578, 15.75], [-2.903, 6.977, 15.75], [0.008, 9.153, 15.755], [2.928, 11.297, 15.759], [0.425, 5.527, 15.739], [3.328, 7.69, 15.757], [6.251, 9.865, 15.742], [0.838, 1.922, 15.755], [3.764, 4.077, 15.751], [6.663, 6.26, 15.75], [9.595, 8.405, 15.746], [-6.66, 12.029, 15.751], [4.165, 0.478, 15.756], [7.097, 2.657, 15.743], [10.005, 4.811, 15.762], [-0.421, 12.747, 15.742], [10.423, 1.187, 15.747], [13.321, 3.365, 15.747], [5.844, 13.478, 15.749], [-2.505, 12.509, 13.981], [-2.077, 8.903, 13.984], [0.84, 11.066, 13.982], [3.756, 13.224, 13.984], [1.253, 7.461, 13.982], [4.165, 9.619, 13.983], [7.089, 11.792, 13.979], [1.674, 3.842, 13.98], [4.583, 6.013, 13.985], [7.503, 8.178, 13.978], [-5.415, 10.341, 13.981], [2.086, 0.241, 13.984], [5.005, 2.402, 13.981], [7.924, 4.578, 13.983], [10.841, 6.729, 13.983], [8.338, 0.961, 13.976], [11.246, 3.126, 13.983], [-1.667, 5.291, 13.978], [14.586, 1.686, 13.982], [-4.584, 12.27, 10.617], [-4.167, 8.661, 10.617], [-1.25, 10.826, 10.617], [1.667, 12.991, 10.617], [-0.833, 7.217, 10.617], [2.084, 9.383, 10.617], [5.0, 11.548, 10.617], [-0.417, 3.609, 10.617], [2.5, 5.774, 10.617], [5.417, 7.939, 10.617], [8.334, 10.104, 10.617], [0.0, 0.0, 10.617], [2.917, 2.165, 10.617], [5.834, 4.33, 10.617], [8.751, 6.496, 10.617], [6.25, 0.722, 10.617], [9.167, 2.887, 10.617], [12.084, 5.052, 10.617], [12.501, 1.444, 10.617], [-3.334, 10.585, 8.858], [-2.917, 6.977, 8.858], [0.0, 9.142, 8.858], [2.917, 11.307, 8.858], [0.417, 5.533, 8.858], [3.334, 7.698, 8.858], [6.25, 9.864, 8.858], [0.833, 1.925, 8.858], [3.75, 4.09, 8.858], [6.667, 6.255, 8.858], [9.584, 8.42, 8.858], [-6.667, 12.029, 8.858], [4.167, 0.481, 8.858], [7.084, 2.646, 8.858], [10.001, 4.812, 8.858], [-0.417, 12.751, 8.858], [10.417, 1.203, 8.858], [13.334, 3.368, 8.858], [5.834, 13.472, 8.858], [-2.5, 12.51, 7.078], [-2.084, 8.901, 7.078], [0.833, 11.067, 7.078], [3.75, 13.232, 7.078], [1.25, 7.458, 7.078], [4.167, 9.623, 7.078], [7.084, 11.788, 7.078], [1.667, 3.849, 7.078], [4.584, 6.014, 7.078], [7.5, 8.18, 7.078], [-5.417, 10.345, 7.078], [2.084, 0.241, 7.078], [5.0, 2.406, 7.078], [7.917, 4.571, 7.078], [10.834, 6.736, 7.078], [8.334, 0.962, 7.078], [11.251, 3.128, 7.078], [-1.667, 5.293, 7.078], [14.584, 1.684, 7.078]]}}], "notes_on_the_results": {"notes": ["in the first cell, the contact's top layer has distorted, by up to 0.07 Å, as in a charge density wave that fits this cell or by the sheet's pull, while the slab's bottom was held flat, so the barriers and the step in the vacuum level include any change that this makes in the contact", "a negative hole barrier means that there is none, and its size is overstated, by up to 0.33 eV, since in the slab's own method, which has no spin–orbit coupling, that band begins to fill so much later"]}, "run_times": ["starting structure from the learned potential PET-MAD, 2 runs (114 to 162 atoms): 36 to 38 s each on 16 vCPUs (AMD EPYC).", "r²SCAN+rVV10 relaxation in our DFT code, 2 runs (114 to 162 atoms): 603 to 1,545 s each on 60 vCPUs (AMD EPYC).", "r²SCAN+rVV10 single point in our DFT code, 2 runs (114 to 162 atoms): 199 to 327 s each on 60 vCPUs (AMD EPYC).", "r²SCAN+rVV10 single points on the whole and its two parts in our DFT code, 2 runs (114 to 162 atoms): 166 to 371 s each on 60 vCPUs (AMD EPYC)."]}